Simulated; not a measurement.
{"formula": "Si3P4", "space_group": "P-43m", "property": "Seebeck coefficient against doping and temperature", "of": {"carriers": "electrons"}, "method": {"name": "Boltzmann equation at a constant relaxation time, on r²SCAN's bands with spin–orbit coupling", "program": "The DFT code and BoltzTraP2 26.3.1", "known_error": "In our tests on 18 doped crystals with gaps under 1 eV in r²SCAN, it missed 76 measured coefficients by 24 μV/K in the median, and nine in ten by under 100."}, "notes": ["Each mass is that of one parabolic band with as many electrons and the same conductivity or Seebeck coefficient. Those are of the electrons alone, and count the undoped crystal's own among them.", "While one sign of carrier conducts, the coefficient depends on how the relaxation time changes with energy, and not on its length. The second set of values has scattering in proportion to the density of states, which in doped crystals missed measurements by more, nearly always falling short, and sometimes had the wrong sign.", "Doping only moves the Fermi level in the static crystal's bands, which is crude at 10²¹ per cm³. Phonon drag and polarons are left out, and whether the crystal can be so doped or so heated isn't calculated."], "caution": "Some of these results are doubtful; see the notes after them.", "values": {"net_doping_per_cm3": [1e+18, 1e+19, 1e+20, 1e+21], "seebeck_coefficient_microvolt_per_K": {"300 K": [-494, -298, -123, -36], "600 K": [-460, -386, -199, -74], "900 K": [-12, -276, -252, -109]}, "seebeck_coefficient_with_scattering_by_density_of_states_microvolt_per_K": {"300 K": [-446, -253, -89, -11], "600 K": [-495, -337, -152, -34], "900 K": [-295, -338, -197, -59]}, "conductivity_over_relaxation_time_1e18_per_ohm_m_s": {"300 K": [0.059, 0.59, 5.8, 51], "600 K": [0.068, 0.57, 5.6, 51], "900 K": [0.54, 0.77, 5.5, 52]}, "undoped_seebeck_coefficient_microvolt_per_K": {"300 K": 31, "600 K": 41, "900 K": 36}, "undoped_seebeck_coefficient_with_scattering_by_density_of_states_microvolt_per_K": {"300 K": -299, "600 K": -349, "900 K": -278}, "undoped_conductivity_over_relaxation_time_1e18_per_ohm_m_s": {"300 K": 2.7e-05, "600 K": 0.037, "900 K": 0.53}, "undoped_carriers_of_each_sign_per_cm3": {"300 K": 230000000000000.0, "600 K": 3.3e+17, "900 K": 5.1e+18}, "fermi_level_above_the_conduction_band_bottom_eV": {"300 K": [-0.08, -0.02, 0.07, 0.33], "600 K": [-0.21, -0.1, 0.04, 0.32], "900 K": [-0.25, -0.19, -0.01, 0.31]}, "conductivity_mass_in_electron_masses": {"300 K": [0.48, 0.48, 0.48, 0.56], "600 K": [0.49, 0.49, 0.5, 0.55], "900 K": [0.51, 0.51, 0.51, 0.54]}, "seebeck_mass_in_electron_masses": {"300 K": [1.0, 1.0, 1.0, 1.2], "600 K": [1.0, 1.0, 1.0, 1.3], "900 K": [1.1, 1.1, 1.1, 1.3]}, "highest_power_factor_over_relaxation_time_1e10_W_per_m_K2_s": {"300 K": 8.8, "600 K": 28, "900 K": 62}, "doping_at_that_power_factor_per_cm3": {"300 K": 9e+19, "600 K": 1e+21, "900 K": 1e+21}, "seebeck_coefficient_at_that_power_factor_microvolt_per_K": {"300 K": -133, "600 K": -74, "900 K": -109}, "with_a_coefficient_of_at_least_100_microvolt_per_K": {"highest_power_factor_over_relaxation_time_1e10_W_per_m_K2_s": {"600 K": 25}, "doping_at_that_power_factor_per_cm3": {"600 K": 5e+20}, "seebeck_coefficient_at_that_power_factor_microvolt_per_K": {"600 K": -101}}, "gap_of_these_bands_eV": 0.6}, "structure": {"cell": {"a": 5.083}, "sites": [["Si", "3c", 0, 0.5, 0.5], ["P", "4e", 0.2274, 0.2274, 0.2274]], "relaxed_in": "r²SCAN", "starting_structure": "a calculated one from the Alexandria database"}, "ground_state": {"method": "r²SCAN", "program": "dft", "energy_above_hull_meV_per_atom": 31, "magnetic_order": "none"}, "notes_on_the_results": {"notes": ["The undoped crystal's own electrons and holes change the coefficient by 10 μV/K or more up to 10¹⁸ per cm³ at 600 K and up to 10¹⁹ at 900 K, and the second set's often at heavier doping and lower temperature too. Those values hang on the gap, and on giving electrons and holes the same relaxation time. r²SCAN usually makes a gap too narrow. HSE06 gives these bands a gap of 1.02 eV.", "The bands have a gap of 0.60 eV, against a gap of 0.61 eV without spin–orbit coupling.", "Within 0.3 eV of their bottom, the conduction bands have minima at Γ (one valley, shared by 2 bands).", "The sums count the calculated bands' states within 1.2 eV of the band edges, with BoltzTraP2's limit on the Fermi function's argument (fd._FD_XMAX) set to 60. For the second set, our script finds the mean squared velocity at each energy in bins of 0.005 meV, on up to eight randomly shifted k-meshes.", "BoltzTraP2 interpolated the bands from 270 k-points that symmetry leaves distinct, and misses further points near the edges by about 1 meV. As a check, the sums were repeated with those further points in the interpolation, with other random shifts. That changes the given tables of Seebeck coefficients and conductivities by 9% or less, with a coefficient's size taken as at least 86 μV/K and at most 500.", "The undoped values hang on the gap, and the coefficient above all on the assumption that electrons and holes have the same relaxation time. At 300, 600 and 900 K the two sets disagree even in its sign, so the bands alone don't settle it. At 300 K they hold only for a perfect crystal, since a real one's defects can outnumber so few carriers.", "The highest power factor is sought among the dopings of 10¹⁷ to 10²¹ per cm³ that give the coefficient the carriers' own sign, and leave the Fermi level within 0.5 eV of the gap. At 600 and 900 K it is still rising at one of those limits. At 600 K its coefficient is under 100 μV/K in size, so the carriers' own conduction of heat would leave a poor thermoelectric.", "The remaining notes are on the crystal's structure and ground state.", "At its size, the gap in r²SCAN is typically 20 to 40% too narrow, by our tests, and can be under half the real one."]}, "run_times": {"this_property": ["r²SCAN+SOC single point with band energies (7 atoms, 128 k-points, bands at 28 k-points): 15 s on 4 vCPUs (AMD EPYC).", "r²SCAN+SOC single point with band energies, 2 runs (7 atoms, 128 k-points): 14 s (bands at 119 k-points) and 17 s (bands at 151 k-points) on 16 vCPUs (AMD EPYC).", "BoltzTraP2, band interpolation and Boltzmann transport, 2 runs (7 atoms, 16 bands): 18 s (270 irreducible k-points) and 20 s (298 irreducible k-points) on 4 vCPUs (Intel Xeon).", "BoltzTraP2, band interpolation and search for valleys (7 atoms, 16 bands, 270 irreducible k-points): 4 s on 4 vCPUs (AMD EPYC).", "Together these used 12 vCPU-minutes."]}}